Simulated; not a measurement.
{"formula": "BaAu4Al4", "space_group": "P4_2/nmc", "property": "plasma frequency and Fermi velocity", "method": {"name": "r²SCAN", "program": "The DFT code and BoltzTraP2 26.3.1", "known_error": "In our tests on 28 metals, its plasma frequencies missed the measured ones by 13% in the median and were mostly too high, most of all in the magnets Fe and FeSn, at 1.7 and 2.6 times the measured."}, "notes": ["BoltzTraP2 interpolated the bands from 390 irreducible k-points. The sums over the Fermi surface are at 300 K, without spin–orbit coupling. The plasma frequency is Drude's, unscreened. All electrons are taken to have one mean free path λ, which isn't calculated. Correlations that make electrons heavier are left out.", "The remaining notes are on the crystal's structure and ground state.", "Another structure of this formula, one from Alexandria in space group I4/m, lies 58 meV per atom below the crystal."], "structure": {"origin_choice": 2, "cell": {"a": 6.459, "c": 8.816}, "sites": [["Ba", "2a", 0.75, 0.25, 0.75], ["Au", "8g", 0.25, 0.0387, 0.572], ["Al", "8g", 0.25, 0.0099, 0.8662]], "relaxed_in": "r²SCAN", "starting_structure": "a calculated one from the Alexandria database"}, "values": {"plasma_frequency_eV": 4.42, "rms_fermi_velocity_1e5_m_per_s": 6.25, "resistivity_times_mean_free_path_1e-16_ohm_m2": 17.2, "lowest_plasma_frequency_eV": 3.38, "highest_plasma_frequency_eV": 4.85, "resistivity_times_mean_free_path_along_best_axis_1e-16_ohm_m2": 14.3, "resistivity_times_mean_free_path_along_worst_axis_1e-16_ohm_m2": 29.3}, "ground_state": {"method": "r²SCAN", "program": "dft", "energy_above_hull_meV_per_atom": 58, "magnetic_order": "none"}, "notes_on_the_results": {"notes": ["The plasma frequency is 4.85 eV in the ab plane and 3.38 along c, with a root mean square of 4.42. On their own k-mesh, these sums have 0.39 states per eV and atom at the Fermi level.", "The resistivity times λ is 14.3 × 10⁻¹⁶ Ω m² in the ab plane and 29.3 along c, with a harmonic mean of 17.2."]}, "run_times": {"this_property": ["r²SCAN single point with band energies, 7 runs (18 atoms, 108 k-points): from 13 s (bands at 30 k-points) to 50 s (bands at 390 k-points) on 16 vCPUs (Intel Xeon), summing to 3.5 min.", "BoltzTraP2, band interpolation and Boltzmann transport, 4 runs (18 atoms, 8 bands): from 6 s (160 irreducible k-points) to 10 s (390 irreducible k-points) on 4 vCPUs (AMD EPYC), summing to 30 s.", "Together these used 58 vCPU-minutes."]}}